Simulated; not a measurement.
{"formula": "Ca2GaAlO5", "space_group": "Ima2", "property": "band gap under pressure", "method": {"name": "r²SCAN, from cells of slightly less and more volume with the shape and atoms relaxed, at 0 K", "program": "dft", "known_error": "In our tests of r²SCAN on nine mostly stiff crystals without moments, the gap's dE/d ln V was on average 1.0 eV from the measured one and its dE/dP 7 meV per GPa, though a soft crystal's error per GPa can be many times that."}, "notes": ["The remaining notes are on the crystal's structure and ground state.", "The gap in r²SCAN is typically 20 to 30% too narrow, by our tests."], "structure": {"cell": {"a": 14.725, "b": 5.388, "c": 5.236}, "sites": [["Ca", "8c", 0.1056, 0.0222, 0], ["Ga", "4b", 0.25, 0.5685, 0.0443], ["Al", "4a", 0, 0, 0.4926], ["O", "4b", 0.25, 0.6117, 0.4026], ["O", "8c", 0.0095, 0.7475, 0.2435], ["O", "8c", 0.1375, 0.0549, 0.4733]], "relaxed_in": "r²SCAN", "starting_structure": "a calculated one from the Open Quantum Materials Database"}, "values": {"gap_slope_with_pressure_meV_per_GPa": 20.4, "gap_slope_with_log_volume_eV": -3.03, "least_direct_gap_slope_with_log_volume_eV": -3.03, "hydrostatic_bulk_modulus_GPa": 149}, "ground_state": {"method": "r²SCAN", "program": "dft", "energy_above_hull_meV_per_atom": 0, "band_gap_eV": 3.44, "magnetic_order": "none"}, "notes_on_the_results": {"notes": ["With 2% less and more volume (steps of 0.02 in ln V), and the shape and atoms relaxed, the pressure changes by +3.09 and −2.85 GPa, which is a bulk modulus of 149 GPa. Each 1% of volume changes a by 0.21%, b by 0.39% and c by 0.40%.", "The r²SCAN gap changes by +59 meV when squeezed and by −62 meV when stretched, so dE/d ln V is −3.03 eV and dE/dP is 20.4 meV per GPa.", "The gap stays direct, so the least direct gap has nearly the same slope."]}, "run_times": {"this_property": ["r²SCAN relaxation in a fixed cell, 6 runs (18 atoms, 200 k-points): from 13 s (1 step) to 29 s (4 steps) on 16 vCPUs (AMD EPYC), summing to 2.1 min.", "r²SCAN single point with band energies, 3 runs (18 atoms, 72 k-points, bands at 45 k-points): 25 to 26 s each on 4 vCPUs (AMD EPYC), summing to 77 s.", "Together these used 39 vCPU-minutes."]}}